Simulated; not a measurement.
{"formula": "TiNi3Al2", "space_group": "P4/mmm", "property": "magnetic ordering temperature, exchange couplings and magnons", "method": {"name": "r²SCAN linear response, with a classical Monte Carlo", "program": "The DFT code and UppASD 6.0.2"}, "notes": ["The spins are turned slightly, with all the electrons free to relax, and the energy is mapped on E = −Σ J e·e over pairs of unit vectors, so a positive J favours parallel spins.", "The response is on a k-mesh of 867 points, with 132 empty bands and a smearing of 0.1 eV.", "The model leaves out anisotropy, which can hold a collinear order against a small gain.", "The Curie–Weiss temperature is much rougher than an ordering temperature, and can have the wrong sign where couplings compete.", "A coupling's neighbours are the number of such pairs that an atom of its first site has, on average.", "An element's sites are numbered as they come in the structure.", "The remaining notes are on the crystal's structure and ground state.", "r²SCAN can give a metal moments that are too large, or that the real one lacks, and can choose the wrong order."], "caution": "Some of these results are doubtful; see the notes after them.", "structure": {"cell": {"a": 2.83, "c": 9.182}, "sites": [["Ti", "1a", 0, 0, 0], ["Ni", "1d", 0.5, 0.5, 0.5], ["Ni", "2h", 0.5, 0.5, 0.1872], ["Al", "2g", 0, 0, 0.3409]], "relaxed_in": "r²SCAN", "starting_structure": "a calculated one from the Alexandria database"}, "values": {"neel_temperature_K": null, "mean_field_temperature_K": null, "curie_weiss_temperature_K": 270, "model_keeps_the_order": false, "magnon_bandwidth_meV": null, "mean_spins_with_what_they_induce_μB": {"Ti": 0.9}, "chief_couplings": [{"pair": "Ti–Ti", "distance_Å": 2.83, "neighbours": 4, "spins": "parallel", "J_meV": 18.4}, {"pair": "Ti–Ti", "distance_Å": 4.0, "neighbours": 4, "spins": "parallel", "J_meV": -0.35}, {"pair": "Ti–Ti", "distance_Å": 5.66, "neighbours": 4, "spins": "parallel", "J_meV": 0.9}, {"pair": "Ti–Ti", "distance_Å": 6.33, "neighbours": 8, "spins": "parallel", "J_meV": -0.49}, {"pair": "Ti–Ti", "distance_Å": 10.02, "neighbours": 8, "spins": "opposed", "J_meV": 0.19}]}, "ground_state": {"method": "r²SCAN", "program": "dft", "energy_above_hull_meV_per_atom": 71, "magnetic_order": "antiferromagnetic", "kind_of_order_is_decided_in_this_method": false}, "notes_on_the_results": {"notes": ["In this calculation it is a metal. The moment on Ni2 (0.11 μB) counts as induced, and not as a spin.", "All of one atom's couplings add up to: Ti +69.1 meV. In such a sum each counts as positive where it favours this order. The model fades them out between 7 and 14 Å, and each sum is of the faded ones, though the chief couplings are given whole. In the model, parallel spins lie 0.42 meV per spin below this order, with the structure held.", "Cooled in UppASD, the model ends in another collinear order, 0.42 meV per spin below this order. That gain is 1.2% of the cooled state's energy. In that state the Ti–Ti pairs at 10.02 Å that are opposed in this order have a mean cosine of +1.00, and the Ti–Ti pairs at 10.79 Å that are opposed in this order have a mean cosine of +1.00.", "In a classical Monte Carlo (UppASD) the cooled state orders at 129 K, against 270 K in mean field. Since that state isn't the collinear order that was calculated, neither of its temperatures is given as a value. Moments this small change their size as they turn, which the model leaves out, so the temperatures may be wrong by a factor of two or more.", "The remaining notes are on the crystal's structure and ground state.", "Another structure of this formula, one from Alexandria in space group P-3m1, lies 59 meV per atom below the crystal.", "The magnetic order is undecided, since the lowest states are too close to rank with confidence."]}, "run_times": {"this_property": ["r²SCAN single point (12 atoms, 98 k-points, spin-polarised, light settings): 17 s on 4 vCPUs (Intel Xeon).", "r²SCAN single point with exchange couplings (12 atoms, 867 k-points, spin-polarised): 10 min on 16 vCPUs (AMD EPYC).", "UppASD, classical Heisenberg Monte Carlo temperature scan with the model's ground state (2 spins and 158 couplings per cell, supercells of some thousands of spins): 65 s on 16 vCPUs (AMD EPYC).", "Together these used 3.0 vCPU-hours."]}}